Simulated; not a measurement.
{"material": "amorphous SiO₂/largely crystalline HfO₂ with an oxide layer of Ca", "family": "dipole layers between amorphous silica and largely crystalline hafnia", "design": {"dopant": "Ca", "codopant": null, "share": 50}, "added_cations_1e14_per_cm2": {"Ca": 7.26}, "method": "Learned potentials made this structure. NEP89 quenched the two films, and PET-MAD relaxed them, and then, with every mass set to 25 u, melted the middle of the stack at 5000 K, held it at 3200 K for 4.5 ps, cooled it to 1400 K in 9 ps and then to 100 K, and relaxed it. r²SCAN at 500 eV (PAW, Γ point, dipole correction) then relaxed it for up to 12 steps, towards 0.12 eV/Å. Atoms tagged 0 stayed where the potentials put them, and those tagged 2 moved as one body. The undoped stacks' and crystalline oxides' values were calculated beforehand in the DFT code, with the same PAW files. A threshold shift is the vacuum step of a blank, which is the same stack with a layer of HfO₂, less this stack's.", "check_against_measurements": "This method missed its check: for six elements, differences between mean shifts were 0.32 V off, where 0.25 was allowed and predicting no change gives 0.44. That supports a large change's direction, and not its size. The other quantities are unchecked. No measured shift was compared for Ca.", "limits": "There is no silicon channel, gate metal or fixed charge, and the layer was put at the interface by hand. The potentials have no explicit long-range electrostatics. PET-MAD's energies favour large dipoles more than r²SCAN's do, so it probably exaggerates differences between layers. The slab's free faces can set its gap. The melt's height is fixed by an assumed volume for each oxide, which the added thickness mostly repeats.", "note": "This is one small glass. Its step scatters from glass to glass by 0.6 to 1.2 V, depending on the layer, so only the mean of many is a prediction. A state's shares are as the DFT code divides it among the atoms, and another division would give other shares.", "zero_of_the_shifts": "The blank only adds HfO₂ to HfO₂, which should shift nothing, yet its vacuum step lies 0.26 ± 0.05 V from that of the stack with no layer, for an unknown cause. So the zero of these shifts is unsure by about that much, and those from the blank were mostly more negative than the measured ones.", "threshold_shift_of_all_cells_V": {"mean": -0.842, "standard_error": 0.079, "cells": 128, "mean_from_the_stack_with_no_layer": -0.578}, "r2SCAN": {"vacuum_step_hafnia_less_silica_eV": -0.238, "slab_gap_eV": 3.811, "highest_filled_state_shares": {"O": 0.93, "Si": 0.0, "Hf": 0.03, "Ca": 0.03}, "lowest_empty_state_shares": {"O": 0.57, "Si": 0.06, "Hf": 0.07, "Ca": 0.29}, "threshold_shift_V": -1.706, "largest_force_left_eV_per_angstrom": 0.091, "dopants": {"Ca": {"effective_coordination_number": 4.76, "oxygen_bond_angstrom": 2.329, "share_of_its_oxygens_on_Si": 0.5, "share_of_its_oxygens_on_Hf": 0.62}}, "Si_O_Si_bridges": 42, "oxygens_on_one_Si": 12, "O_O_bonds": 0}, "structure_from_the_learned_potentials": {"cell_angstrom": [10.5, 10.5, 29.0], "elements": "O O O O O Si Si O Si Si Si Si O O O O O O Si O O O Si O Si Si O Si Si O O O O O O Si O O O O Si O O O O Si Si Si O O O Si Si Si O O O O O O O Si O O O Si O O Si Si O O Hf Hf O Hf Hf O Hf O O O O O Hf O O O O Hf O O Hf Hf Hf Hf Hf O Hf O O Hf Hf O O O O O O O O Hf O O Hf O Hf O O O O O Hf O O Hf O O O O O Hf O O O O Hf O Hf O O O Hf O Ca Ca Ca Ca O O Ca Ca Ca O O O O O O Ca", "tags": "1110001010101101001111000100110001011100111010110101001111011100011100002121211222111211111221211111222121112222222222212111111221222111211212221111111111111111", "positions_angstrom": [[7.156, 0.603, 9.633], [3.399, 9.13, 11.2], [1.211, 10.347, 10.572], [3.056, 2.138, 5.443], [9.836, 2.84, 7.735], [6.588, 8.017, 8.692], [1.308, 9.635, 14.33], [6.633, 6.939, 7.488], [2.279, 9.252, 10.046], [5.746, 5.693, 7.0], [9.864, 5.209, 12.411], [9.728, 3.36, 6.181], [9.182, 9.911, 10.733], [6.396, 1.697, 12.082], [7.892, 8.933, 8.538], [2.415, 3.89, 12.58], [4.562, 0.267, 6.61], [6.863, 2.815, 7.675], [7.32, 6.89, 11.647], [10.363, 4.111, 11.279], [8.307, 2.719, 10.637], [6.723, 7.294, 10.163], [1.737, 2.535, 6.276], [1.404, 1.349, 7.352], [3.181, 6.99, 6.856], [1.887, 6.485, 9.422], [0.522, 5.616, 8.684], [4.098, 9.515, 7.476], [10.468, 10.37, 11.607], [5.242, 9.854, 12.866], [2.936, 9.624, 8.628], [5.341, 8.984, 8.366], [10.031, 4.957, 6.306], [10.185, 1.47, 12.064], [1.696, 6.51, 6.454], [9.908, 2.644, 10.903], [7.298, 9.974, 14.511], [3.155, 1.004, 12.469], [3.284, 7.019, 8.49], [5.412, 4.876, 8.361], [7.317, 0.802, 15.491], [0.395, 2.071, 9.776], [8.822, 6.232, 11.664], [1.871, 3.975, 7.045], [3.272, 6.275, 13.268], [6.883, 3.196, 6.081], [3.671, 9.988, 12.571], [2.217, 5.461, 12.339], [3.531, 8.483, 6.354], [5.111, 3.785, 13.718], [0.426, 2.668, 5.32], [6.336, 8.964, 13.653], [5.512, 3.273, 8.476], [0.095, 1.511, 8.308], [0.73, 6.014, 12.745], [7.325, 8.223, 12.58], [1.336, 7.927, 9.888], [2.87, 9.304, 13.821], [6.562, 4.777, 5.951], [0.314, 9.59, 12.966], [7.349, 2.327, 14.922], [8.458, 10.196, 9.296], [9.449, 0.382, 8.21], [4.343, 6.039, 6.275], [8.344, 2.953, 5.473], [6.912, 1.839, 10.617], [5.662, 2.775, 9.989], [6.422, 5.745, 12.369], [0.892, 5.282, 7.146], [4.426, 1.811, 6.234], [4.299, 2.592, 7.657], [5.72, 2.302, 5.385], [7.356, 1.858, 23.25], [0.326, 2.859, 19.527], [2.103, 0.715, 23.669], [0.348, 8.077, 19.579], [3.855, 1.865, 23.249], [9.163, 9.526, 20.001], [2.06, 0.315, 18.375], [2.1, 5.968, 23.677], [0.352, 3.118, 21.67], [9.103, 8.408, 23.618], [5.59, 7.131, 19.617], [0.419, 6.736, 17.986], [3.873, 2.906, 19.471], [5.607, 0.714, 23.672], [3.751, 9.4, 17.82], [8.668, 0.748, 16.387], [2.109, 1.738, 19.82], [7.327, 3.115, 19.583], [0.393, 4.171, 18.028], [0.35, 5.644, 21.862], [3.85, 7.118, 23.247], [5.406, 0.143, 18.192], [9.103, 9.776, 22.14], [5.073, 5.787, 13.934], [7.37, 8.135, 19.496], [8.912, 1.781, 19.461], [9.103, 5.569, 18.242], [9.134, 7.004, 19.828], [9.1, 5.966, 23.68], [0.352, 1.861, 23.25], [5.604, 9.779, 22.144], [1.239, 0.597, 14.966], [5.602, 5.97, 23.676], [5.421, 9.608, 19.972], [2.104, 9.526, 19.95], [2.102, 4.236, 20.035], [7.355, 0.393, 21.852], [5.602, 3.157, 23.624], [9.104, 3.153, 23.632], [2.102, 9.782, 22.14], [2.099, 8.41, 23.613], [0.352, 8.37, 21.66], [7.353, 7.115, 23.249], [0.352, 0.396, 21.854], [9.102, 4.525, 22.157], [7.362, 3.116, 21.671], [5.599, 8.411, 23.619], [5.801, 1.812, 19.233], [3.853, 8.37, 21.66], [0.416, 1.44, 17.991], [2.071, 5.499, 18.435], [2.104, 6.939, 19.91], [3.718, 1.431, 17.918], [9.224, 0.196, 18.263], [3.498, 6.815, 17.789], [7.357, 8.365, 21.662], [3.852, 5.643, 21.864], [3.654, 4.142, 17.946], [3.856, 0.396, 21.856], [5.603, 4.531, 22.154], [2.104, 3.156, 23.624], [5.539, 7.831, 14.499], [5.589, 4.218, 20.005], [7.579, 4.037, 17.83], [0.351, 7.117, 23.246], [7.626, 6.956, 17.862], [3.829, 8.065, 19.498], [9.101, 0.71, 23.67], [9.12, 4.269, 20.013], [7.354, 5.642, 21.863], [2.1, 4.529, 22.153], [3.854, 3.118, 21.667], [7.263, 3.495, 13.064], [9.151, 3.446, 15.917], [1.455, 2.134, 13.443], [5.194, 3.096, 15.909], [5.184, 5.372, 15.802], [9.294, 5.561, 16.254], [5.624, 5.647, 17.958], [9.733, 7.671, 16.127], [4.288, 2.785, 11.931], [9.298, 4.299, 13.604], [1.114, 8.388, 15.306], [2.453, 5.693, 10.704], [7.321, 9.736, 18.154], [0.306, 9.401, 17.973], [5.904, 0.788, 16.311], [3.417, 8.007, 15.836]]}, "structure_after_r2SCAN": {"cell_angstrom": [10.5, 10.5, 29.0], "elements": "O O O O O Si Si O Si Si Si Si O O O O O O Si O O O Si O Si Si O Si Si O O O O O O Si O O O O Si O O O O Si Si Si O O O Si Si Si O O O O O O O Si O O O Si O O Si Si O O Hf Hf O Hf Hf O Hf O O O O O Hf O O O O Hf O O Hf Hf Hf Hf Hf O Hf O O Hf Hf O O O O O O O O Hf O O Hf O Hf O O O O O Hf O O Hf O O O O O Hf O O O O Hf O Hf O O O Hf O Ca Ca Ca Ca O O Ca Ca Ca O O O O O O Ca", "tags": "1110001010101101001111000100110001011100111010110101001111011100011100002121211222111211111221211111222121112222222222212111111221222111211212221111111111111111", "positions_angstrom": [[7.119, 0.622, 9.662], [3.243, 9.166, 11.238], [1.12, 10.38, 10.46], [3.056, 2.138, 5.443], [9.836, 2.84, 7.735], [6.588, 8.017, 8.692], [1.202, 9.678, 14.34], [6.633, 6.939, 7.488], [2.208, 9.271, 10.018], [5.746, 5.693, 7.0], [9.838, 5.281, 12.406], [9.728, 3.36, 6.181], [9.134, 9.955, 10.739], [6.442, 1.842, 12.125], [7.892, 8.933, 8.538], [2.37, 3.951, 12.632], [4.562, 0.267, 6.61], [6.863, 2.815, 7.675], [7.275, 6.999, 11.691], [10.297, 4.19, 11.25], [8.309, 2.748, 10.538], [6.709, 7.326, 10.172], [1.737, 2.535, 6.276], [1.404, 1.349, 7.352], [3.181, 6.99, 6.856], [1.875, 6.489, 9.4], [0.522, 5.616, 8.684], [4.098, 9.515, 7.476], [10.438, 10.436, 11.571], [5.111, 9.973, 12.758], [2.936, 9.624, 8.628], [5.341, 8.984, 8.366], [10.031, 4.957, 6.306], [10.171, 1.538, 12.02], [1.696, 6.51, 6.454], [9.898, 2.71, 10.858], [7.036, 10.205, 14.471], [2.987, 1.071, 12.489], [3.284, 7.019, 8.49], [5.412, 4.876, 8.361], [6.974, 0.985, 15.499], [0.413, 2.149, 9.748], [8.773, 6.324, 11.722], [1.871, 3.975, 7.045], [3.227, 6.417, 13.101], [6.883, 3.196, 6.081], [3.52, 10.056, 12.584], [2.18, 5.504, 12.287], [3.531, 8.483, 6.354], [5.097, 3.988, 13.813], [0.426, 2.668, 5.32], [6.208, 9.123, 13.585], [5.512, 3.273, 8.476], [0.095, 1.511, 8.308], [0.708, 6.092, 12.678], [7.255, 8.387, 12.552], [1.301, 7.927, 9.84], [2.78, 9.374, 13.872], [6.562, 4.777, 5.951], [0.292, 9.654, 12.918], [7.161, 2.519, 14.976], [8.424, 10.219, 9.297], [9.449, 0.382, 8.21], [4.343, 6.039, 6.275], [8.344, 2.953, 5.473], [6.909, 1.89, 10.632], [5.634, 2.784, 9.994], [6.373, 5.887, 12.433], [0.892, 5.282, 7.146], [4.426, 1.811, 6.234], [4.299, 2.592, 7.657], [5.72, 2.302, 5.385], [6.707, 2.035, 23.26], [-0.289, 3.022, 19.533], [1.454, 0.892, 23.68], [-0.287, 8.229, 19.605], [3.206, 2.042, 23.26], [8.548, 9.688, 20.03], [1.476, 0.475, 18.346], [1.451, 6.145, 23.688], [-0.296, 3.295, 21.681], [8.454, 8.585, 23.629], [4.929, 7.314, 19.713], [-0.225, 6.858, 18.021], [3.264, 3.044, 19.481], [4.959, 0.892, 23.683], [3.226, 9.538, 17.787], [8.279, 0.815, 16.417], [1.5, 1.9, 19.802], [6.709, 3.283, 19.599], [-0.239, 4.288, 17.972], [-0.299, 5.821, 21.873], [3.202, 7.295, 23.257], [4.841, 0.313, 18.148], [8.454, 9.953, 22.151], [4.926, 5.991, 13.956], [6.709, 8.31, 19.525], [8.294, 1.96, 19.454], [8.384, 5.769, 18.215], [8.48, 7.183, 19.807], [8.452, 6.143, 23.69], [-0.297, 2.038, 23.26], [4.955, 9.956, 22.155], [1.09, 0.623, 15.006], [4.954, 6.148, 23.687], [4.801, 9.811, 19.954], [1.481, 9.699, 19.931], [1.417, 4.394, 20.049], [6.706, 0.57, 21.862], [4.953, 3.334, 23.635], [8.455, 3.33, 23.643], [1.453, 9.959, 22.151], [1.451, 8.586, 23.623], [-0.297, 8.547, 21.67], [6.704, 7.292, 23.26], [-0.297, 0.574, 21.865], [8.454, 4.702, 22.168], [6.713, 3.293, 21.681], [4.95, 8.588, 23.629], [5.211, 1.981, 19.204], [3.205, 8.547, 21.671], [-0.178, 1.583, 18.012], [1.432, 5.659, 18.48], [1.457, 7.104, 19.947], [3.137, 1.571, 17.93], [8.636, 0.333, 18.314], [2.879, 6.964, 17.873], [6.709, 8.542, 21.673], [3.203, 5.82, 21.874], [3.005, 4.301, 17.996], [3.207, 0.573, 21.867], [4.954, 4.708, 22.165], [1.456, 3.333, 23.635], [5.45, 7.982, 14.44], [4.956, 4.372, 20.02], [6.875, 4.182, 17.79], [-0.298, 7.294, 23.257], [6.863, 7.062, 17.934], [3.192, 8.261, 19.527], [8.453, 0.887, 23.681], [8.473, 4.464, 19.983], [6.706, 5.819, 21.874], [1.451, 4.706, 22.164], [3.206, 3.295, 21.678], [7.219, 3.692, 13.118], [8.979, 3.627, 16.016], [1.312, 2.24, 13.554], [5.167, 3.425, 16.025], [4.545, 5.741, 15.83], [8.664, 5.782, 16.227], [4.916, 5.802, 18.089], [9.499, 7.864, 16.138], [4.278, 2.812, 12.082], [9.34, 4.356, 13.625], [0.935, 8.411, 15.276], [2.427, 5.659, 10.654], [6.732, 9.886, 18.162], [-0.311, 9.51, 17.954], [5.534, 1.034, 16.289], [3.211, 7.968, 15.9]]}, "run_times": ["melt and quench of 2 cells with the learned potential PET-MAD, 64 runs (160 atoms): 2,224 to 5,007 s each on 4 vCPUs (AMD EPYC, Intel Xeon).", "r²SCAN relaxation, 128 runs (160 atoms): 94 to 841 s each on 16 vCPUs (AMD EPYC, Intel Xeon).", "HSE06 single point, 4 runs (160 atoms): 440 to 697 s each on 16 vCPUs (AMD EPYC, Intel Xeon)."]}